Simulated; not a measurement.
{"formula": "C24H20N2O12", "space_group": "P-1", "property": "band gap under pressure", "method": {"name": "r²SCAN+rVV10, from cells of slightly less and more volume with the shape and atoms relaxed, at 0 K", "program": "dft", "known_error": "In our tests of r²SCAN on nine mostly stiff crystals without moments, the gap's dE/d ln V was on average 1.0 eV from the measured one and its dE/dP 7 meV per GPa, though a soft crystal's error per GPa can be many times that."}, "notes": ["Its molecules, chains or layers are only weakly bound to one another, so the modulus, and any slope per GPa, is rough.", "The remaining notes are on the crystal's structure and ground state.", "In a crystal of molecules, the gap in r²SCAN+rVV10 was typically 35 to 45% narrower than by G₀W₀ in our tests."], "caution": "Some of these results are doubtful; see the notes after them.", "values": {"gap_slope_with_pressure_meV_per_GPa": -62.2, "gap_slope_with_log_volume_eV": 0.9, "least_direct_gap_slope_with_log_volume_eV": 0.37, "hydrostatic_bulk_modulus_GPa": 14.5}, "structure": {"cell": {"a": 6.342, "b": 9.462, "c": 9.739, "alpha": 66.36, "beta": 89.66, "gamma": 83.45}, "sites": [["C", "2i", 0.0101, 0.1438, 0.005], ["C", "2i", 0.0121, 0.3006, 0.0035], ["C", "2i", 0.1225, 0.9578, 0.8986], ["C", "2i", 0.1306, 0.101, 0.9048], ["C", "2i", 0.2152, 0.6691, 0.4873], ["C", "2i", 0.2378, 0.5306, 0.4678], ["C", "2i", 0.2568, 0.9204, 0.7866], ["C", "2i", 0.2803, 0.8004, 0.3753], ["C", "2i", 0.3195, 0.5245, 0.3368], ["C", "2i", 0.3469, 0.3741, 0.3202], ["C", "2i", 0.3645, 0.796, 0.2451], ["C", "2i", 0.3834, 0.6581, 0.2254], ["H", "2i", 0.0985, 0.0035, 0.3569], ["H", "2i", 0.1323, 0.491, 0.917], ["H", "2i", 0.1495, 0.6752, 0.5881], ["H", "2i", 0.1941, 0.4253, 0.5548], ["H", "2i", 0.2291, 0.1824, 0.8295], ["H", "2i", 0.2684, 0.9339, 0.5028], ["H", "2i", 0.3621, 0.0198, 0.3281], ["H", "2i", 0.4112, 0.901, 0.1591], ["H", "2i", 0.4483, 0.6541, 0.1239], ["H", "2i", 0.4601, 0.2816, 0.1894], ["O", "2i", 0.1057, 0.6553, 0.9167], ["O", "2i", 0.1436, 0.3854, 0.9114], ["O", "2i", 0.1658, 0.9377, 0.666], ["O", "2i", 0.3062, 0.2513, 0.4169], ["O", "2i", 0.453, 0.8832, 0.8196], ["O", "2i", 0.4237, 0.3874, 0.189], ["N", "2i", 0.255, 0.9475, 0.3912]], "relaxed_in": "r²SCAN+rVV10", "starting_structure": "a measured one from the Crystallography Open Database"}, "ground_state": {"method": "r²SCAN+rVV10", "program": "dft", "energy_above_hull_meV_per_atom": 168, "band_gap_eV": 2.83, "magnetic_order": "none"}, "notes_on_the_results": {"notes": ["With 2% less and more volume (steps of 0.02 in ln V), and the shape and atoms relaxed, the pressure changes by +0.31 and −0.27 GPa, which is a bulk modulus of 14.5 GPa. Each 1% of volume changes a by 0.45%, b by 0.07% and c by 0.25%, and the angles too.", "The r²SCAN+rVV10 gap changes by −16 meV when squeezed and by +20 meV when stretched, so dE/d ln V is 0.90 eV and dE/dP is −62.2 meV per GPa.", "The least direct gap changes by −8 meV when squeezed and by +7 meV when stretched, so its dE/d ln V is 0.37 eV and its dE/dP is −25.3 meV per GPa.", "A slope of under 1 eV in the volume is within the method's error, so even its sign is unsure.", "The remaining notes are on the crystal's structure and ground state.", "Its volume ends 6% smaller than in the measured structure from which it began. The calculation leaves out thermal and zero-point expansion."]}, "run_times": {"this_property": ["r²SCAN+rVV10 relaxation in a fixed cell, 11 runs (58 atoms, 80 k-points): from 39 s (1 step) to 3.1 min (8 steps) on 16 vCPUs, summing to 18 min.", "r²SCAN+rVV10 single point with band energies, 3 runs (58 atoms, 24 k-points, bands at 81 k-points): 29 to 31 s each on 16 vCPUs (Intel Xeon), summing to 89 s.", "Together these used 5.1 vCPU-hours."]}}